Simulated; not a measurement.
{"formula": "Mn2Au", "space_group": "I4/mmm", "property": "surface energy and work function", "of": {"face": "(1 0 1)", "termination": "Mn, with Au at 1.03 Å beneath it as cut"}, "method": {"name": "r²SCAN on a slab", "program": "dft", "known_error": "In our r²SCAN tests on four faces of Fe and Ni, work functions were 0.25 to 1.0 eV too low, and Fe's mean surface energy matched measurement; other magnets' are untested."}, "notes": ["The slab was started in the crystal's magnetic order, and no other was tried at the face.", "The surface stress is rough: in our test on one face of a metal, it went from 0.8 to 1.9 N/m with the mesh and the thickness.", "The moments are sizes, for each element's outermost atoms, however deep those lie. Each is within a sphere whose radius is about 0.4 of its atom's shortest bond, so a change in that bond at the face changes the value by that alone.", "The slab is bare and stoichiometric. A learned potential (PET-OMat) chose its cut and starting positions, from which r²SCAN relaxed it. A reconstruction may have been missed, and no other thickness was tried.", "The values leave out spin–orbit coupling.", "The remaining notes are on the crystal's structure and ground state.", "r²SCAN can give a metal moments that are too large, or that the real one lacks, and can choose the wrong order.", "r²SCAN's large moments on Mn made several metals' volumes over 5% too large in our tests."], "structure": {"cell": {"a": 3.324, "c": 8.479}, "sites": [["Mn", "4e", 0, 0, 0.3316], ["Au", "2a", 0, 0, 0]], "relaxed_in": "r²SCAN", "starting_structure": "a measured one from the Crystallography Open Database", "slab": {"atoms": 12, "thickness_A": 12.4, "surface_cell": {"a": 3.32, "b": 4.85, "gamma": 110.1}}}, "values": {"surface_energy_J_per_m2": 1.71, "work_function_eV": 3.52, "tensile_surface_stress_averaged_over_directions_N_per_m": 1.2, "outer_atoms_move_out_from_slab_middle_A": {"Mn": -0.09}, "moment_within_spheres_of_topmost_atoms_μB": {"Mn": 4.29}, "their_moment_within_spheres_in_the_crystal_μB": {"Mn": 3.99}}, "ground_state": {"method": "r²SCAN", "program": "dft", "energy_above_hull_meV_per_atom": 0, "magnetic_order": "antiferromagnetic"}, "notes_on_the_results": {"notes": ["The cut breaks 26.4 Mn–Au (2.75 Å) and 19.8 Mn–Mn (2.73 to 2.86 Å) bonds per nm², for the two new faces together."]}, "run_times": {"this_property": ["The learned potential PET-OMat, first guess at the structure, which DFT may not use (3 atoms): 10 s on 4 vCPUs (AMD EPYC).", "The learned potential PET-OMat, screening and relaxations of candidate slabs, 3 runs (at most 96 atoms): from 31 s (1 face) to 1.9 min (12 faces) on 16 vCPUs (AMD EPYC), summing to 2.9 min.", "r²SCAN relaxation in a fixed cell, 4 runs (spin-polarised, cell with vacuum): from 18 s (12 atoms, 121 k-points, 5 steps) to 72 s (24 atoms, 66 k-points, 4 steps) on 16 vCPUs (AMD EPYC), summing to 3.0 min.", "r²SCAN single point, 5 runs (spin-polarised): from 20 s (12 atoms, 289 k-points, cell with vacuum) to 87 s (24 atoms, 153 k-points, cell with vacuum) on 16 vCPUs (AMD EPYC), summing to 4.9 min.", "r²SCAN single point, 3 runs (3 atoms, spin-polarised): from 67 s (4,032 k-points) to 94 s (6,069 k-points) on 4 vCPUs (AMD EPYC), summing to 4.0 min.", "Together these used 3.2 vCPU-hours.", "These runs were for 4 cuts of its faces together."]}}